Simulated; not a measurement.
{"formula": "Cu2VO3(AsO4)", "space_group": "Cm", "property": "orbital make-up of the electronic states", "method": {"name": "r²SCAN+U (U = 3 eV on Cu and 1 eV on V), with Löwdin's projections of the states", "program": "our DFT code", "known_error": "In our tests on eleven compounds of Cr to Ni, VASP's U, which acts on other orbitals than our DFT code's, gave the d states 1 to 9 points more of the valence edge, in one made the lowest empty state another band's, and moved the d states' centre up by up to 0.4 eV and the anion's p down by up to 0.6 in the five where those were compared, while another choice of orbitals often changes a share by 10 to 60% of itself."}, "notes": ["Our DFT code projects the states on free atoms' orbitals, made orthogonal by Löwdin's method, and our own script averages over energy, so counts and shares are approximate.", "A shell's centre is the mean energy of the middle 80% of its filled states, over all its element's atoms, and its marks are the means around their 10% and 90% points. Its count includes its share of the bonds, so a formally empty shell has one too.", "What a shell has below the lowest energy that is counted, as in the 2s bands of N, O and F, is left out, so its count can be short.", "Energies are from the valence-band top, and states are counted down to −12 eV, or −17 for As 4s. A shell may have gaps between its marks, so its centre is a mean and needn't be a level. Weight in a distant band can pull a mark far out, and the centre too.", "The U lowers the filled states of the shell that it acts on and raises the empty ones, so these figures depend on its size.", "The shares of the highest filled and the lowest empty state are means over any states that are degenerate with them. Those within 0.3 eV can differ, since a flatter band nearby can outweigh that state.", "The rest of the states lies in shells that aren't named, such as most elements' outer s, or in no orbital, as between the atoms. Most metals' empty p shells aren't projected on, so their neighbours' counts and shares take in part of that weight.", "The remaining notes are on the crystal's structure and ground state.", "In our tests on ten oxides and oxychlorides of divalent Cu, the gap in r²SCAN with a U missed measured ones by 0.4 eV on average, and was from 1.0 too narrow to 0.4 too wide.", "r²SCAN+U can choose the wrong magnetic order, or give one to a crystal that really has none."], "caution": "The crystal's structure or ground state is in some doubt; see the notes after the results.", "structure": {"cell": {"a": 7.121, "b": 8.221, "c": 4.983, "beta": 110.54}, "sites": [["Cu", "4b", 0, 0.1851, 0], ["V", "2a", 0.3318, 0, 0.5382], ["As", "2a", 0.7569, 0, 0.356], ["O", "2a", 0.111, 0, 0.235], ["O", "2a", 0.5281, 0, 0.3986], ["O", "2a", 0.9323, 0, 0.6864], ["O", "4b", 0.2532, 0.3294, 0.1638], ["O", "4b", 0.3452, 0.1638, 0.7361]], "relaxed_in": "r²SCAN+U (U = 3 eV on Cu and 1 eV on V)", "starting_structure": "a calculated one from the Open Quantum Materials Database"}, "values": {"filled_shells": {"Cu 3d": {"electrons_per_atom": 9.1, "centre_eV": -2.99, "lower_mark_eV": -5.2, "upper_mark_eV": -0.9}, "V 3d": {"electrons_per_atom": 2.9, "centre_eV": -3.4, "lower_mark_eV": -5.6, "upper_mark_eV": -1.5}, "As 4s": {"electrons_per_atom": 0.5, "centre_eV": -8.73, "lower_mark_eV": -8.8, "upper_mark_eV": -6.2}, "As 4p": {"electrons_per_atom": 1.1, "centre_eV": -4.88, "lower_mark_eV": -6.0, "upper_mark_eV": -1.9}, "O 2p": {"electrons_per_atom": 5.0, "centre_eV": -2.58, "lower_mark_eV": -5.6, "upper_mark_eV": -0.4}}, "shares_within_0.3_eV_of_the_valence_band_top_percent": {"O 2p": 75, "Cu 3d": 21, "V 3d": 1, "the rest": 2}, "shares_within_0.3_eV_of_the_conduction_band_bottom_percent": {"Cu 3d": 62, "O 2p": 18, "V 3d": 13, "As 4p": 1, "the rest": 6}, "shares_of_the_highest_filled_state_percent": {"O 2p": 77, "Cu 3d": 20, "the rest": 2}, "shares_of_the_lowest_empty_state_percent": {"Cu 3d": 64, "V 3d": 15, "O 2p": 12, "As 4p": 1, "the rest": 7}}, "ground_state": {"method": "r²SCAN+U", "program": "our DFT code", "energy_above_hull_meV_per_atom": 9, "magnetic_order": "antiferromagnetic"}, "notes_on_the_results": {"notes": ["The remaining notes are on the crystal's structure and ground state.", "The crystal's relaxation moved far from the starting structure.", "The electrons with a U may settle in several states, and this is the lowest that a search found in this cell."]}, "run_times": {"this_property": ["Our DFT code, r²SCAN+U single point with density of states (22 atoms, 75 k-points, 726-point k-mesh for the density of states, spin-polarised): 2.7 min on 16 vCPUs (AMD EPYC)."]}}